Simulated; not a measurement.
{"formula": "FrSbBrF3", "space_group": "P-1", "property": "spin–orbit splittings at the band edges", "method": {"name": "r²SCAN with spin–orbit coupling", "program": "dft", "known_error": "In our tests on 11 semiconductors with no atom heavier than tellurium, r²SCAN's split-off energies were typically 5% under the measured ones (in Carrier and Wei, arXiv:cond-mat/0403409), while its gaps are usually too narrow, and its spin splittings have had only one test against measurement (Sakano et al., arXiv:1205.3005)."}, "notes": ["The bands, and so the gap, were made self-consistent with spin–orbit coupling, with no atom moved.", "The crystal has an inversion, which with time reversal keeps every level twofold, so no band's spins are split.", "Coordinates of k are in the reciprocal axes of the conventional cell.", "The remaining notes are on the crystal's structure and ground state.", "Nearly all the compounds of Fr from which the hull is built are copies of like elements' compounds, so a missing competing phase is likelier than usual.", "The gap of a halide in r²SCAN is typically 25 to 35% too narrow, by our tests."], "structure": {"cell": {"a": 4.645, "b": 8.194, "c": 9.372, "alpha": 111.96, "beta": 98.64, "gamma": 102.94}, "sites": [["Fr", "2i", 0.0071, 0.1759, 0.3442], ["Sb", "2i", 0.3238, 0.6422, 0.2013], ["Br", "2i", 0.4477, 0.2676, 0.0595], ["F", "2i", 0.2332, 0.2872, 0.7176], ["F", "2i", 0.311, 0.6097, 0.3994], ["F", "2i", 0.3868, 0.9077, 0.3198]], "relaxed_in": "r²SCAN", "starting_structure": "a guess, made by putting other elements into another crystal's structure, with its cell estimated from like compounds, by learned potentials and a fit to DFT's volumes"}, "values": {"r²SCAN_gap_without_the_coupling_eV": 4.28, "r²SCAN_gap_with_the_coupling_eV": 4.19, "valence_top_at": "near k = (0.15, −0.15, 0.46)", "conduction_bottom_at": "zone-boundary point k = (0, 0.5, −0.5)", "valence_spin_splitting_meV": 0, "valence_spin_splitting_coefficient_α_eV_Å": 0, "conduction_spin_splitting_meV": 0, "conduction_spin_splitting_coefficient_α_eV_Å": 0}, "ground_state": {"method": "r²SCAN", "program": "dft", "energy_above_hull_meV_per_atom": 0, "magnetic_order": "none"}, "notes_on_the_results": {"notes": ["Without the coupling, neither edge is a threefold level that lies clear of the other bands, so no split-off energy is given."]}, "run_times": {"this_property": ["r²SCAN+SOC single point with band energies (12 atoms, 40 k-points, with a search for the band edges over many further k-points): 7.2 min on 16 vCPUs (Intel Xeon)."]}}